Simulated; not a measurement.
{"formula": "Cs8Au4HBr3", "space_group": "R-3m", "property": "Mössbauer parameters", "of": {"nucleus": "197Au"}, "method": {"name": "r²SCAN+rVV10", "program": "dft", "known_error": "Those of linear gold(I) were 11 to 38% too small, and those of square-planar gold(III) up to 1.9 mm/s off, most of all where the measured one is near zero."}, "notes": ["Spin–orbit coupling is left out, which can move the gradients at and beside Au. In our tests it moved some heavy elements' by next to nothing, and Bi's in Bi₂Se₃ by over half.", "Where the asymmetry is near 1, the signs and Vzz's axis say little.", "The line was fitted to shifts from −1.47 to +2.45 mm/s, so one outside that range may be further off.", "The remaining notes are on the crystal's structure and ground state.", "In our tests on compounds of Rh, Ir, Pd, Pt or Au with oxygen or a halogen, the gap in r²SCAN+rVV10 was typically 30 to 50% narrower than HSE06's, which may itself be too wide."], "structure": {"cell": {"a": 10.013, "c": 24.85}, "sites": [["Cs", "6c", 0, 0, 0.2506], ["Cs", "18h", 0.1599, 0.8401, 0.5803], ["Au", "3a", 0, 0, 0], ["Au", "9e", 0.5, 0, 0], ["H", "3b", 0, 0, 0.5], ["Br", "9d", 0.5, 0, 0.5]], "relaxed_in": "r²SCAN+rVV10", "starting_structure": "a calculated one from the Alexandria database"}, "values": {"sites": {"Au1": {"isomer_shift_mm_per_s": null, "quadrupole_splitting_mm_per_s": 0.02, "Vzz_1e21_V_per_m2": 0.2, "asymmetry": 0, "Vzz_axis": "along c"}, "Au2": {"isomer_shift_mm_per_s": null, "quadrupole_splitting_mm_per_s": -0.14, "Vzz_1e21_V_per_m2": -1.14, "asymmetry": 0.96, "Vzz_axis": "at right angles to c"}}}, "ground_state": {"method": "r²SCAN+rVV10", "program": "dft", "energy_above_hull_meV_per_atom": 84, "magnetic_order": "none"}, "notes_on_the_results": {"notes": ["The parameters are for atoms at rest. Velocities are for the γ ray of 77.3 keV. The splitting has the sign of eQVzz, for the ground level's tabulated quadrupole moment Q of +547 mb (Stone, IAEA, INDC(NDS)-0833, 2021). A site's number counts its element's sites in the structure's order.", "At Au1 the isomer shift comes out as +8.20 mm/s.", "At Au2 the isomer shift comes out as +8.97 mm/s.", "By Löwdin's projections in the DFT code, Au1's d orbitals hold 9.85 electrons, and dxy + dx²−y² − (dxz + dyz)/2 − dz² is 0.00, with z along the axis of Vzz; Au2's d orbitals hold 9.82 electrons, and dxy + dx²−y² − (dxz + dyz)/2 − dz² is 0.00, with z along the axis of Vzz. These counts move charge from anions to cations, so they compare only between sites with like neighbours, and to about 0.03 electron. A positive imbalance makes Vzz more positive, but uneven p orbitals, which aren't counted, often outweigh it.", "The isomer shift is against a source in Pt, from the density at the nucleus by a straight line that is fitted to the measured shifts of 12 sites. It misses those by nearly a fifth of their range, so the shift isn't given as a value."]}, "run_times": {"this_property": ["r²SCAN+rVV10 single point with electric field gradients (16 atoms, 4×4×4 k-mesh): 56 s on 4 vCPUs (Intel Xeon).", "r²SCAN+rVV10 single point (16 atoms, 4×4×4 k-mesh): 98 s on 4 vCPUs (Intel Xeon).", "Together these used 10 vCPU-minutes."]}}